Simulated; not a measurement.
{"formula": "La2MnAgN", "space_group": "P4/mmm", "property": "orbital make-up of the electronic states", "method": {"name": "r²SCAN, with Löwdin's projections of the states", "program": "our DFT code", "known_error": "In our tests on 61 crystals, our DFT code and VASP agreed within 0.05 eV on a centre and 1 point on a share nine times in ten, but another choice of orbitals often changes a share by 10 to 60% of itself, and typically moves a centre by 0.1 eV, or by 0.3 for an early metal's d and 0.7 for a metal's p."}, "notes": ["Our DFT code projects the states on free atoms' orbitals, made orthogonal by Löwdin's method, and our own script averages over energy, so counts and shares are approximate.", "A shell's centre is the mean energy of the middle 80% of its filled states, over all its element's atoms, and its marks are the means around their 10% and 90% points. Its count includes its share of the bonds, so a formally empty shell has one too.", "What a shell has below the lowest energy that is counted, as in the 2s bands of N, O and F, is left out, so its count can be short.", "Energies are from the Fermi level, and states are counted down to −12 eV. A shell may have gaps between its marks, so its centre is a mean and needn't be a level. Weight in a distant band can pull a mark far out, and the centre too.", "Densities of states are of both spins, and are converged to about 5%, except beside narrow peaks and in dips. Those at the Fermi level are averaged over about 0.1 eV, so beside a steep edge they take in its tail.", "The rest of the states lies in shells that aren't named, such as most elements' outer s, or in no orbital, as between the atoms. Most metals' empty p shells aren't projected on, so their neighbours' counts and shares take in part of that weight.", "The d shell of La is wide enough to take in part of the neighbours' states, so its weight in the filled states and at the Fermi level can be too high.", "The f shell of La is empty in the free atom, so its count is mixed in from other states, and its weight in the filled states and at the Fermi level depends much on the projection.", "The remaining notes are on the crystal's structure and ground state.", "r²SCAN can give a metal moments that are too large, or that the real one lacks, and can choose the wrong order."], "structure": {"cell": {"a": 5.317, "c": 3.818}, "sites": [["La", "2e", 0, 0.5, 0.5], ["Mn", "1a", 0, 0, 0], ["Ag", "1c", 0.5, 0.5, 0], ["N", "1b", 0, 0, 0.5]], "relaxed_in": "r²SCAN", "starting_structure": "a calculated one from the Alexandria database"}, "values": {"filled_shells": {"La 5d": {"electrons_per_atom": 2.1, "centre_eV": -2.01, "lower_mark_eV": -4.9, "upper_mark_eV": -0.2}, "La 4f": {"electrons_per_atom": 0.2, "centre_eV": -2.04, "lower_mark_eV": -4.9, "upper_mark_eV": -0.2}, "Mn 3d": {"electrons_per_atom": 5.4, "centre_eV": -2.92, "lower_mark_eV": -4.9, "upper_mark_eV": -1.2}, "Ag 4d": {"electrons_per_atom": 9.7, "centre_eV": -5.11, "lower_mark_eV": -5.3, "upper_mark_eV": -4.9}, "N 2p": {"electrons_per_atom": 4.1, "centre_eV": -3.97, "lower_mark_eV": -5.7, "upper_mark_eV": -2.0}}, "states_at_the_fermi_level_per_eV_per_atom": 0.75, "mean_states_per_eV_per_atom_in_ranges_from_the_fermi_level": {"−1.5 to 0 eV": 0.48, "−0.3 to 0 eV": 0.7, "0 to 0.3 eV": 0.57, "0 to 1.5 eV": 0.78}, "shares_at_the_fermi_level_percent": {"La 5d": 57, "Mn 3d": 13, "La 4f": 6, "Ag 4d": 3, "N 2p": 2, "the rest": 20}, "states_at_the_fermi_level_per_eV_per_atom_of_its_element": {"La 5d": 1.06, "La 4f": 0.11, "Mn 3d": 0.48, "Ag 4d": 0.1, "N 2p": 0.064}}, "ground_state": {"method": "r²SCAN", "program": "our DFT code", "energy_above_hull_meV_per_atom": 3, "magnetic_order": "antiferromagnetic"}, "notes_on_the_results": {"notes": ["Within 1.5 eV of the Fermi level the density of states, per eV and atom and averaged over about 0.1 eV, is highest (1.29) at the upper end of that range. Within 1.5 eV of the Fermi level it is lowest (0.30) at −1.15 eV."]}, "run_times": {"this_property": ["Our DFT code, r²SCAN single point with density of states (10 atoms, 245 k-points, 1,521-point k-mesh for the density of states, spin-polarised): 18 s on 16 vCPUs (AMD EPYC)."]}}